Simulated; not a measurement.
{"material": "amorphous SiO₂/largely crystalline HfO₂ with an oxide layer of 50% Ca and 50% Pb", "family": "dipole layers between amorphous silica and largely crystalline hafnia", "design": {"dopant": "Ca", "codopant": "Pb", "share": 50}, "added_cations_1e14_per_cm2": {"Ca": 3.63, "Pb": 3.63}, "method": "Learned potentials made this structure. NEP89 quenched the two films, and PET-MAD relaxed them, and then, with every mass set to 25 u, melted the middle of the stack at 5000 K, held it at 3200 K for 4.5 ps, cooled it to 1400 K in 9 ps and then to 100 K, and relaxed it. r²SCAN at 500 eV (PAW, Γ point, dipole correction) then relaxed it for up to 12 steps, towards 0.12 eV/Å. Atoms tagged 0 stayed where the potentials put them, and those tagged 2 moved as one body. The undoped stacks' and crystalline oxides' values were calculated beforehand in the DFT code, with the same PAW files. A threshold shift is the vacuum step of a blank, which is the same stack with a layer of HfO₂, less this stack's.", "check_against_measurements": "This method missed its check: for six elements, differences between mean shifts were 0.32 V off, where 0.25 was allowed and predicting no change gives 0.44. That supports a large change's direction, and not its size. The other quantities are unchecked. No measured shift was compared for Ca. No measured shift was compared for Pb.", "limits": "There is no silicon channel, gate metal or fixed charge, and the layer was put at the interface by hand. The potentials have no explicit long-range electrostatics. PET-MAD's energies favour large dipoles more than r²SCAN's do, so it probably exaggerates differences between layers. The slab's free faces can set its gap. The melt's height is fixed by an assumed volume for each oxide, which the added thickness mostly repeats.", "note": "This is one small glass. Its step scatters from glass to glass by 0.6 to 1.2 V, depending on the layer, so only the mean of many is a prediction. A state's shares are as the DFT code divides it among the atoms, and another division would give other shares.", "zero_of_the_shifts": "The blank only adds HfO₂ to HfO₂, which should shift nothing, yet its vacuum step lies 0.26 ± 0.05 V from that of the stack with no layer, for an unknown cause. So the zero of these shifts is unsure by about that much, and those from the blank were mostly more negative than the measured ones.", "threshold_shift_of_all_cells_V": {"mean": -0.841, "standard_error": 0.073, "cells": 128, "mean_from_the_stack_with_no_layer": -0.576}, "r2SCAN": {"vacuum_step_hafnia_less_silica_eV": -1.167, "slab_gap_eV": 3.416, "highest_filled_state_shares": {"O": 0.72, "Si": 0.01, "Hf": 0.02, "Pb": 0.23, "Ca": 0.02}, "lowest_empty_state_shares": {"O": 0.47, "Si": 0.01, "Hf": 0.15, "Pb": 0.24, "Ca": 0.12}, "threshold_shift_V": 0.141, "largest_force_left_eV_per_angstrom": 0.229, "dopants": {"Ca": {"effective_coordination_number": 5.35, "oxygen_bond_angstrom": 2.359, "share_of_its_oxygens_on_Si": 0.38, "share_of_its_oxygens_on_Hf": 0.62}, "Pb": {"effective_coordination_number": 3.52, "oxygen_bond_angstrom": 2.353, "share_of_its_oxygens_on_Si": 0.46, "share_of_its_oxygens_on_Hf": 0.62}}, "Si_O_Si_bridges": 43, "oxygens_on_one_Si": 10, "O_O_bonds": 0}, "structure_from_the_learned_potentials": {"cell_angstrom": [10.5, 10.5, 29.0], "elements": "O Si O Si O O O O O O Si O Si O O O O Si O Si O O O Si O O Si O O O O Si Si Si O O Si O Si O O O O O O O Si Si Si O Si O Si Si O Si O O O O Si O Si Si O O O O O O Si O O Hf O O O O O O O Hf O O Hf O O Hf Hf Hf Hf O O O O O Hf O O O O O Hf O Hf Hf Hf O Hf O Hf Hf O O O Hf O Hf Hf O O O O Hf O O O O O O Hf O O Hf O O Hf O O Hf Hf O O O O Pb Ca O Ca O O O O Pb Pb O Pb O Ca Ca", "tags": "1000110001011011010110111001100111110001110011100010011110000100000001001121121222111222111222112121122121211221121121122122122221122211211222111111111111111111", "positions_angstrom": [[1.127, 3.081, 10.191], [8.499, 0.38, 6.39], [6.005, 5.307, 7.983], [9.253, 5.872, 6.925], [5.725, 2.002, 11.812], [6.905, 3.532, 9.903], [2.183, 1.842, 8.171], [8.112, 10.235, 7.834], [0.698, 2.908, 6.251], [6.519, 0.74, 9.855], [9.8, 2.844, 7.098], [8.392, 7.138, 10.767], [0.966, 1.748, 9.287], [5.594, 0.103, 7.364], [2.377, 5.395, 10.827], [9.689, 10.355, 12.007], [1.512, 9.627, 7.84], [5.98, 0.427, 11.374], [10.091, 1.973, 8.434], [8.367, 7.955, 9.307], [4.513, 4.452, 9.809], [7.318, 10.379, 5.378], [7.143, 10.467, 12.433], [3.972, 5.429, 11.007], [8.99, 1.374, 14.065], [7.854, 5.862, 6.093], [1.434, 7.113, 6.076], [0.266, 8.127, 11.413], [2.867, 8.556, 9.79], [1.994, 0.681, 5.811], [9.397, 4.352, 7.464], [3.147, 6.379, 16.828], [10.387, 9.608, 10.743], [1.134, 4.404, 11.132], [9.481, 6.392, 13.207], [2.984, 8.705, 12.534], [5.011, 2.874, 6.176], [5.503, 6.865, 5.875], [4.252, 7.87, 5.883], [6.894, 8.695, 9.094], [3.387, 7.755, 17.724], [0.871, 0.353, 10.189], [9.069, 6.907, 8.189], [4.816, 9.271, 5.167], [9.458, 9.157, 9.524], [4.524, 7.019, 10.997], [6.984, 3.033, 11.453], [2.5, 8.381, 8.232], [2.096, 2.129, 6.567], [8.59, 2.023, 6.368], [3.76, 8.525, 11.175], [5.71, 4.23, 5.594], [5.738, 3.947, 8.859], [9.778, 6.786, 11.668], [7.23, 4.244, 12.493], [8.555, 0.823, 12.632], [10.337, 5.386, 10.958], [1.685, 7.072, 7.696], [0.053, 6.23, 5.958], [9.991, 10.393, 6.084], [1.025, 9.971, 6.31], [4.468, 4.924, 12.459], [6.66, 10.376, 8.546], [6.28, 5.552, 6.382], [3.852, 8.416, 7.35], [5.303, 1.534, 5.294], [3.381, 3.003, 6.141], [5.571, 2.79, 7.72], [1.128, 8.597, 5.481], [1.141, 3.827, 12.633], [5.718, 0.02, 5.741], [2.946, 6.941, 5.39], [2.706, 5.33, 18.128], [8.184, 9.299, 18.586], [6.434, 9.249, 22.013], [2.215, 2.492, 17.767], [4.653, 10.341, 16.373], [6.431, 4.002, 22.014], [8.202, 7.893, 20.04], [8.184, 3.676, 23.825], [8.183, 8.927, 23.826], [4.681, 5.116, 22.308], [4.639, 7.965, 19.916], [1.102, 0.188, 20.12], [9.905, 1.4, 19.703], [9.932, 9.25, 22.009], [1.19, 1.234, 23.773], [8.182, 10.365, 22.3], [1.065, 4.02, 18.573], [2.8, 1.451, 19.692], [8.26, 4.111, 18.673], [9.935, 1.275, 21.818], [4.684, 1.234, 23.772], [2.93, 4.003, 22.015], [6.713, 2.912, 17.99], [3.007, 0.048, 18.259], [4.684, 10.364, 22.3], [4.75, 0.161, 20.122], [1.181, 3.674, 23.833], [8.154, 2.65, 20.06], [10.405, 3.926, 15.388], [6.433, 6.526, 21.823], [2.932, 7.78, 23.404], [8.229, 5.393, 20.2], [2.932, 2.527, 23.4], [4.978, 4.162, 17.962], [9.933, 2.529, 23.401], [1.172, 5.35, 20.179], [3.106, 1.174, 16.382], [1.178, 8.927, 23.827], [1.182, 5.114, 22.307], [9.989, 6.837, 19.638], [9.869, 2.859, 18.155], [2.935, 1.28, 21.812], [6.525, 0.233, 18.191], [2.965, 6.758, 19.733], [4.678, 3.674, 23.828], [6.397, 6.783, 19.682], [4.776, 9.415, 18.362], [9.936, 3.999, 22.014], [8.176, 1.237, 23.77], [9.612, 0.24, 18.019], [1.189, 6.486, 23.776], [1.181, 10.366, 22.299], [9.642, 8.03, 17.928], [2.937, 6.53, 21.82], [2.931, 9.254, 22.018], [9.932, 6.526, 21.823], [8.184, 6.486, 23.778], [8.198, 0.107, 20.191], [6.364, 1.591, 19.704], [6.431, 1.276, 21.814], [4.684, 8.923, 23.826], [6.434, 7.778, 23.405], [4.49, 5.578, 16.451], [9.957, 5.369, 18.15], [9.933, 7.782, 23.402], [4.719, 5.388, 19.978], [6.473, 8.204, 18.137], [6.431, 2.528, 23.398], [8.184, 5.116, 22.305], [4.683, 6.483, 23.782], [2.962, 1.711, 14.419], [1.146, 2.704, 20.057], [4.581, 2.73, 16.523], [2.72, 3.993, 14.25], [10.162, 1.743, 16.074], [8.375, 2.156, 11.658], [10.296, 6.085, 15.729], [1.923, 6.535, 15.84], [1.268, 7.824, 19.625], [4.561, 2.654, 19.435], [6.657, 5.385, 18.173], [6.323, 1.346, 16.09], [6.293, 6.189, 12.899], [1.391, 0.148, 15.953], [1.755, 10.418, 13.575], [4.871, 9.779, 11.176], [1.058, 9.349, 17.904], [9.484, 3.855, 13.349]]}, "structure_after_r2SCAN": {"cell_angstrom": [10.5, 10.5, 29.0], "elements": "O Si O Si O O O O O O Si O Si O O O O Si O Si O O O Si O O Si O O O O Si Si Si O O Si O Si O O O O O O O Si Si Si O Si O Si Si O Si O O O O Si O Si Si O O O O O O Si O O Hf O O O O O O O Hf O O Hf O O Hf Hf Hf Hf O O O O O Hf O O O O O Hf O Hf Hf Hf O Hf O Hf Hf O O O Hf O Hf Hf O O O O Hf O O O O O O Hf O O Hf O O Hf O O Hf Hf O O O O Pb Ca O Ca O O O O Pb Pb O Pb O Ca Ca", "tags": "1000110001011011010110111001100111110001110011100010011110000100000001001121121222111222111222112121122121211221121121122122122221122211211222111111111111111111", "positions_angstrom": [[1.123, 3.158, 10.093], [8.499, 0.38, 6.39], [6.005, 5.307, 7.983], [9.253, 5.872, 6.925], [5.606, 2.034, 11.762], [6.857, 3.641, 9.981], [2.183, 1.842, 8.171], [8.112, 10.235, 7.834], [0.698, 2.908, 6.251], [6.511, 0.771, 9.834], [9.8, 2.844, 7.098], [8.394, 7.241, 10.739], [0.969, 1.784, 9.27], [5.594, 0.103, 7.364], [2.343, 5.487, 10.652], [9.512, 10.382, 11.79], [1.512, 9.627, 7.84], [5.901, 0.47, 11.326], [10.091, 1.973, 8.434], [8.371, 7.979, 9.267], [4.433, 4.384, 9.722], [7.318, 10.379, 5.378], [7.045, 10.556, 12.431], [3.938, 5.434, 10.868], [9.005, 1.398, 13.913], [7.854, 5.862, 6.093], [1.434, 7.113, 6.076], [0.265, 8.203, 11.372], [2.854, 8.556, 9.789], [1.994, 0.681, 5.811], [9.397, 4.352, 7.464], [3.302, 6.263, 16.057], [10.361, 9.644, 10.631], [1.084, 4.523, 10.961], [9.557, 6.384, 13.099], [3.194, 8.434, 12.533], [5.011, 2.874, 6.176], [5.503, 6.865, 5.875], [4.252, 7.87, 5.883], [6.892, 8.722, 9.091], [3.548, 7.572, 17.02], [0.876, 0.392, 10.163], [9.069, 6.907, 8.189], [4.816, 9.271, 5.167], [9.531, 9.133, 9.376], [4.596, 6.96, 10.803], [6.856, 3.105, 11.522], [2.5, 8.381, 8.232], [2.096, 2.129, 6.567], [8.59, 2.023, 6.368], [3.857, 8.427, 11.092], [5.71, 4.23, 5.594], [5.738, 3.947, 8.859], [9.773, 6.845, 11.565], [7.056, 4.199, 12.691], [8.485, 0.874, 12.497], [10.306, 5.509, 10.745], [1.685, 7.072, 7.696], [0.053, 6.23, 5.958], [9.991, 10.393, 6.084], [1.025, 9.971, 6.31], [4.28, 4.899, 12.35], [6.66, 10.376, 8.546], [6.28, 5.552, 6.382], [3.852, 8.416, 7.35], [5.303, 1.534, 5.294], [3.381, 3.003, 6.141], [5.571, 2.79, 7.72], [1.128, 8.597, 5.481], [0.999, 3.975, 12.464], [5.718, 0.02, 5.741], [2.946, 6.941, 5.39], [2.902, 5.119, 17.29], [8.305, 9.141, 17.843], [6.527, 9.094, 21.266], [2.187, 2.235, 16.938], [4.791, 10.109, 15.67], [6.525, 3.848, 21.267], [8.325, 7.752, 19.293], [8.278, 3.521, 23.078], [8.277, 8.773, 23.079], [4.775, 4.962, 21.561], [4.752, 7.788, 19.199], [1.19, 0.04, 19.391], [9.989, 1.27, 18.993], [10.026, 9.096, 21.262], [1.284, 1.079, 23.026], [8.276, 10.21, 21.552], [1.105, 3.868, 17.654], [2.856, 1.322, 18.957], [8.312, 3.954, 17.976], [10.029, 1.121, 21.071], [4.778, 1.079, 23.025], [3.023, 3.849, 21.268], [6.776, 2.749, 17.294], [3.146, -0.123, 17.583], [4.777, 10.209, 21.553], [4.896, -0.003, 19.396], [1.274, 3.519, 23.086], [8.217, 2.507, 19.373], [10.806, 3.904, 15.244], [6.526, 6.372, 21.076], [3.026, 7.625, 22.657], [8.282, 5.26, 19.473], [3.026, 2.372, 22.653], [5.047, 3.983, 17.264], [10.026, 2.375, 22.654], [1.29, 5.173, 19.363], [3.252, 0.934, 15.663], [1.272, 8.772, 23.08], [1.276, 4.96, 21.56], [10.105, 6.672, 18.924], [9.879, 2.702, 17.474], [3.029, 1.126, 21.065], [6.659, 0.068, 17.45], [3.079, 6.56, 18.984], [4.772, 3.519, 23.081], [6.503, 6.631, 18.945], [4.906, 9.255, 17.646], [10.029, 3.844, 21.267], [8.269, 1.082, 23.023], [9.755, 0.077, 17.33], [1.282, 6.332, 23.029], [1.275, 10.212, 21.552], [9.778, 7.859, 17.163], [3.031, 6.375, 21.073], [3.025, 9.1, 21.271], [10.026, 6.371, 21.076], [8.278, 6.331, 23.031], [8.283, -0.045, 19.448], [6.46, 1.413, 18.972], [6.524, 1.122, 21.067], [4.777, 8.769, 23.079], [6.527, 7.623, 22.658], [4.651, 5.497, 15.562], [9.976, 5.239, 17.459], [10.026, 7.628, 22.655], [4.806, 5.212, 19.238], [6.601, 8.034, 17.4], [6.524, 2.374, 22.651], [8.278, 4.961, 21.558], [4.776, 6.329, 23.035], [2.995, 1.466, 13.772], [1.232, 2.58, 19.219], [4.636, 2.57, 15.844], [2.566, 3.85, 14.041], [10.468, 1.533, 15.6], [8.275, 2.248, 11.616], [10.399, 6.264, 15.287], [2.062, 6.476, 15.11], [1.387, 7.647, 18.912], [4.615, 2.496, 18.695], [6.713, 5.228, 17.426], [6.432, 1.194, 15.334], [5.83, 6.024, 13.403], [1.543, -0.169, 15.329], [1.808, 10.149, 13.057], [4.827, 9.797, 11.097], [1.196, 9.206, 17.289], [9.437, 3.9, 13.269]]}, "run_times": ["melt and quench of 2 cells with the learned potential PET-MAD, 64 runs (160 atoms): 2,418 to 5,605 s each on 4 vCPUs (AMD EPYC, Intel Xeon).", "r²SCAN relaxation, 128 runs (160 atoms): 101 to 1,026 s each on 16 vCPUs (AMD EPYC, Intel Xeon).", "HSE06 single point, 4 runs (160 atoms): 413 to 654 s each on 16 vCPUs (AMD EPYC)."]}